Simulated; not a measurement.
{"film": "amorphous In–Zn oxide (In:Zn = 1:5)", "defect": "one H in an oxygen vacancy", "method": "Plane-wave PAW DFT in VASP 6.6.1, with the potentials In_d, Ga_d_GW, Zn, O and H, at 450 eV, in a periodic amorphous cell of about 72 metal atoms, made self-consistent at the one k-point (¼, ¼, ¼). Each run begins with a rough one in PBEsol, which in a charged cell gives a BRMIX warning, as it starts from neutral atoms. Every run is a single point at a structure that r²SCAN relaxed in our DFT code, in a cell that a learned potential had quenched. A defect's structure is a minimum from a search about one site. It needn't be the lowest there, nor its charge the stable one. The cell has one defect for about 100 O, and a uniform background cancels any charge. Its O are matched to the perfect film's by the least movement, which also names any vacant site, and a distance from the defect is from the nearest of that site and its H. r²SCAN and LAK are meta-GGAs, and HSE06 is a screened hybrid. A hyperfine coupling, as ESR or ENDOR sees it, is between the cell's one unpaired electron and a nucleus, with the atoms at rest, scalar relativity and no spin–orbit coupling. It has an isotropic (Fermi contact) part and a dipolar one, and its principal values include both. The core's polarisation is included for O, and left out for the metals. The nuclear g-factors are 5.586 for ¹H, −0.758 for ¹⁷O, 1.231 for ¹¹⁵In, 1.344 for ⁶⁹Ga and 0.350 for ⁶⁷Zn, from PySCF's table. An atom's spin is that within its own sphere, so the atoms' spins add up to less than one, and H's small sphere holds only about 37% of a neutral H atom's. The spread is the share of the atoms over which the spin lies, by the participation ratio of their spins' sizes. The pattern's standard deviation is that in field of all the ESR lines together, resolved splittings included, from the couplings of all the cell's In, Ga and H, taken as those isotopes, over all directions, at a g of 2 and in a much greater field. It isn't one line's width, and where one nucleus gives most of it, ESR may see separate lines. In, Ga and Zn count as bonded to O within 2.65, 2.35 and 2.5 Å, and to H within 2.45, 2.2 and 2.25, and H to O within 1.3.", "film's_making": "The film is modelled by 6 cubic, periodic and stoichiometric cells of 150 atoms, with no surface and no hydrogen of their own. A learned potential cooled each from a melt, at 30 K/ps from 1,900 to 700 K, at no pressure. Most compositions were cooled more slowly, but those like this one then tend to crystallise. 2 more of this film's cells were dropped for beginning to crystallise. r²SCAN relaxed the cells to zero pressure, though a cube keeps a shear stress of about 1 GPa, and aged them: it put a vacancy (neutral, and +2) or a proton at each O, or a hydride beside each metal atom, relaxed, undid that and relaxed again, and kept any form that was over 0.04 eV lower with no O–O or metal–metal bond. A wider search can still find lower ones. A sputtered or ALD film isn't made so, and its structure may differ.", "known_errors": "Such a form is almost never the stable one, and many sites have none. Of about 2,100, 99% lay over the mean of the two neighbouring charges in HSE06, and a neutral H atom by 1.7 to 3.2 eV. In eight small radicals in r²SCAN, each element's largest principal values were on average within 3% of those of PySCF with all electrons. In another, whose spin lies in a p orbital of O, r²SCAN's isotropic part there was 50% too large, and HSE06's 4%. At a Zn with spin in its d shell, the core's term that is left out can exceed the isotropic coupling. In six defects' cells in r²SCAN, four k-points moved the largest isotropic coupling by at most 3%, though in three the gap closed, so a larger cell, which wasn't tried, might not hold the electron so. LAK's and HSE06's values are at r²SCAN's structure, and would differ at their own. No second code has repeated a film.", "lab_check": "Against the largest principal values at ten nuclei, of interstitial Zn in ZnSe, H in CaF₂, muonium in MgO and the radicals ZnH, GaO and InO, HSE06's median miss was 5%, with eight within 30%, which passes our bars of 15% and three quarters. r²SCAN's was 5%, and LAK's 6%. But the only Ga and In among them, in GaO and InO, were 46 and 68% too small in HSE06, 30 and 44% in r²SCAN, and 10 and 12% in LAK. We found no measured coupling of a vacancy, or in a film.", "series": "Hyperfine couplings: single H atoms in oxygen vacancies in amorphous In–Zn oxide (In:Zn = 1:5)", "cell": {"name": "cell 4, site 113", "atoms_with_no_defect": "In12 Zn60 O78", "side_Å": 12.29, "film's_density_g/cm³": 5.92}, "charge": "0", "hydrogen_is": "H on metal", "metals_about_the_vacant_site_in_the_perfect_film": "Zn4", "about_this_form": ["This form is a separate and much higher structure, and not the next lower charge's form with one electron fewer.", "In r²SCAN this form's highest filled level lies over the conduction edge or within 0.3 eV of it, so in a larger cell the band may take its electrons."], "electrons": "one more than O²⁻, OH⁻, H⁻ and H₂ need", "spin's_spread": {"r²SCAN": 0.079, "LAK": 0.073, "HSE06": 0.062}, "atom_with_the_most_spin_in_its_sphere": {"r²SCAN": "In 2", "LAK": "In 2", "HSE06": "In 2"}, "nuclei,_which_are_any_H_and_the_atoms_with_the_most_spin_or_contact_density": [{"nucleus": "¹H of atom 149", "neighbours_(and_how_many_O_each_metal_has)": "Zn at 1.69 Å (3 O), Zn at 1.74 Å (3 O), Zn at 1.75 Å (3 O); nearest O at 2.36 and 2.52 Å", "spin_in_s,_p_and_d": {"r²SCAN": "0.001 0.000 0.000", "LAK": "0.000 0.000 0.000", "HSE06": "0.001 0.000 0.000"}, "isotropic_coupling_MHz": {"r²SCAN": 3.3, "LAK": 1.7, "HSE06": 2.5}, "principal_values_MHz": {"r²SCAN": [2.4, 5.0], "LAK": [0.7, 0.9, 3.4], "HSE06": [1.4, 1.7, 4.3]}}, {"nucleus": "¹¹⁵In of atom 2", "neighbours": "O at 2.03, 2.10, 2.12 and 2.20 Å; nearest metal Zn at 2.86 Å", "from_the_defect_Å": 1.77, "in_the_perfect_film": "O at 2.07, 2.12, 2.17, 2.18 and 2.32 Å; nearest metal Zn at 2.79 Å", "moved_from_there_Å": 0.62, "spin_in_s,_p_and_d": {"r²SCAN": "0.034 0.054 0.014", "LAK": "0.034 0.063 0.013", "HSE06": "0.044 0.059 0.015"}, "isotropic_coupling_MHz": {"r²SCAN": 1024, "LAK": 1024, "HSE06": 1189}, "principal_values_MHz": {"r²SCAN": [958, 959, 1154], "LAK": [951, 953, 1168], "HSE06": [1114, 1115, 1337]}}, {"nucleus": "⁶⁷Zn of atom 62", "neighbours": "O at 1.87, 2.00 and 2.01 Å; nearest metal In at 2.86 Å", "from_the_defect_Å": 2.04, "in_the_perfect_film": "O at 1.91, 1.94, 2.02 and 2.05 Å; nearest metal In at 3.15 Å", "moved_from_there_Å": 0.11, "spin_in_s,_p_and_d": {"r²SCAN": "0.045 0.044 0.006", "LAK": "0.048 0.049 0.004", "HSE06": "0.047 0.045 0.006"}, "isotropic_coupling_MHz": {"r²SCAN": 206, "LAK": 207, "HSE06": 208}, "principal_values_MHz": {"r²SCAN": [197, 197, 223], "LAK": [197, 198, 227], "HSE06": [199, 199, 226]}}, {"nucleus": "¹⁷O of atom 124", "neighbours_(and_how_many_O_each_metal_has)": "Zn at 1.93 Å (3 O), Zn at 2.01 Å (5 O), In at 2.03 Å (4 O)", "from_the_defect_Å": 2.36, "in_the_perfect_film": "Zn at 1.94 Å (4 O), Zn at 1.94 Å (4 O), Zn at 2.03 Å (4 O), Zn at 2.14 Å (5 O)", "moved_from_there_Å": 1.62, "spin_in_s,_p_and_d": {"r²SCAN": "0.002 0.074 0.000", "LAK": "0.002 0.075 0.000", "HSE06": "0.002 0.077 0.000"}, "isotropic_coupling_MHz": {"r²SCAN": -15.6, "HSE06": -13.5}, "principal_values_MHz": {"r²SCAN": [-1.1, -1.3, -44.5], "LAK": [-5.1, -5.3, -46.5], "HSE06": [1.6, 1.8, -44.0]}}, {"nucleus": "¹⁷O of atom 93", "neighbours_(and_how_many_O_each_metal_has)": "Zn at 1.99 Å (4 O), Zn at 2.01 Å (3 O), Zn at 2.02 Å (4 O), In at 2.19 Å (5 O)", "from_the_defect_Å": 2.57, "in_the_perfect_film": "Zn at 1.95 Å (4 O), Zn at 1.97 Å (4 O), Zn at 2.05 Å (4 O), In at 2.18 Å (6 O)", "moved_from_there_Å": 0.13, "spin_in_s,_p_and_d": {"r²SCAN": "0.008 0.054 0.000", "LAK": "0.008 0.057 0.000", "HSE06": "0.009 0.053 0.000"}, "isotropic_coupling_MHz": {"r²SCAN": -69.2, "LAK": -72.0, "HSE06": -75.6}, "principal_values_MHz": {"r²SCAN": [-58.4, -58.6, -90.6], "LAK": [-61.5, -61.7, -92.9], "HSE06": [-64.4, -64.7, -97.6]}}, {"nucleus": "⁶⁷Zn of atom 22", "neighbours": "O at 1.95, 1.96, 1.99 and 2.05 Å; nearest metal Zn at 2.82 Å", "from_the_defect_Å": 4.84, "in_the_perfect_film": "O at 1.95, 1.95, 1.98 and 2.04 Å; nearest metal Zn at 2.81 Å", "moved_from_there_Å": 0.09, "spin_in_s,_p_and_d": {"r²SCAN": "0.003 0.003 0.002", "LAK": "0.003 0.003 0.002", "HSE06": "0.003 0.003 0.001"}, "isotropic_coupling_MHz": {"r²SCAN": 14.1, "LAK": 13.1, "HSE06": 12.7}, "principal_values_MHz": {"r²SCAN": [13.2, 13.5, 15.6], "LAK": [12.2, 12.5, 14.7], "HSE06": [11.9, 12.2, 14.1]}}, {"nucleus": "⁶⁷Zn of atom 34", "neighbours": "O at 1.93, 1.95 and 2.02 Å; H at 1.75 Å; nearest metal Zn at 2.67 Å", "from_the_defect_Å": 1.75, "in_the_perfect_film": "O at 1.93, 1.94, 1.97 and 2.01 Å; nearest metal Zn at 2.73 Å", "moved_from_there_Å": 0.34, "spin_in_s,_p_and_d": {"r²SCAN": "-0.002 0.002 0.006", "LAK": "-0.003 0.001 0.007", "HSE06": "-0.002 0.002 0.005"}, "isotropic_coupling_MHz": {"r²SCAN": -10.6, "LAK": -14.7, "HSE06": -10.5}, "principal_values_MHz": {"r²SCAN": [-8.1, -11.3, -12.6], "LAK": [-11.8, -15.4, -16.9], "HSE06": [-7.9, -11.2, -12.4]}}], "ESR_pattern's_standard_deviation_mT": {"whole": {"r²SCAN": 105.8, "LAK": 105.7, "HSE06": 122.6}, "without_the_nucleus_that_adds_most": {"r²SCAN": 8.0, "LAK": 5.0, "HSE06": 6.9}}, "run_times": ["r²SCAN single point with spin, and hyperfine couplings, in VASP (150 atoms): 1,469 s on 16 vCPUs (AMD EPYC).", "LAK single point with spin, and hyperfine couplings, in VASP (150 atoms): 1,118 s on 16 vCPUs (AMD EPYC).", "HSE06 single point with spin, and hyperfine couplings, in VASP (150 atoms): 3,076 s on 32 vCPUs (AMD EPYC)."]}